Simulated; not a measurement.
{"formula": "RbBa(NH2)3", "space_group": "C2/c", "property": "refractive index and optical absorption", "method": {"name": "r²SCAN by independent particles, moved to HSE06's gap, without excitons, local fields, phonons or spin–orbit coupling", "program": "dft", "known_error": "In our tests on 54 crystals with direct gaps over 1.2 eV, it missed the refractive index measured below the gap by 3% on average, while Abbe numbers were about a quarter too high, and absorption near the edge was often only half the measured."}, "notes": ["The onsets share the error of HSE06's gap. In our tests on 150 semiconductors to which it gave 1 to 4 eV, HSE06 missed the measured gap by 0.3 eV on average, and was up to about 1 eV too narrow in ionic ones.", "The remaining notes are on the crystal's structure and ground state.", "The gap in r²SCAN is typically 20 to 30% too narrow, by our tests."], "structure": {"cell": {"a": 6.7, "b": 12.8, "c": 7.596, "beta": 112.42}, "sites": [["Rb", "4e", 0, 0.2864, 0.25], ["Ba", "4a", 0, 0, 0], ["N", "4e", 0, 0.8393, 0.25], ["N", "8f", 0.2157, 0.4064, 0.6408], ["H", "8f", 0.0828, 0.2113, 0.8574], ["H", "8f", 0.1088, 0.4673, 0.6136], ["H", "8f", 0.1327, 0.349, 0.6776]], "relaxed_in": "r²SCAN", "starting_structure": "a guess, made by putting other elements into another crystal's structure, and relaxing or resizing it with learned potentials"}, "values": {"refractive_index_at_long_wavelengths": 1.66, "electronic_permittivity": 2.75, "refractive_index_at_589_nm": 1.69, "refractive_index_at_589_nm_by_polarisation": {"along b": 1.66, "at 12° from a": 1.68, "at 10° from c": 1.73}, "birefringence_at_long_wavelengths": 0.053, "birefringence_at_589_nm": 0.071, "abbe_number": 27, "onset_of_direct_absorption_at_1_per_μm_eV": 3.59, "onset_above_band_gap_eV": 0.12, "onset_of_direct_absorption_at_10_per_μm_eV": 5.34, "direct_absorption_at_589_nm_per_μm": 0, "efficiency_of_an_ideal_solar_cell_0.5_μm_thick_by_direct_absorption_percent": 0.8}, "ground_state": {"method": "r²SCAN", "program": "dft", "energy_above_hull_meV_per_atom": 2, "magnetic_order": "none"}, "notes_on_the_results": {"notes": ["Every transition is moved up by 0.85 eV, which makes the least direct gap 3.54 eV, as in HSE06. The band gap in HSE06 is 3.47 eV, and without phonons nothing is absorbed between the two.", "The transition across r²SCAN's least direct gap, at Γ, is weak: its Kane energy 2|p|²/m is 0.88 eV, as a mean over polarisations. No transition at that point up to 3.0 eV higher has a mean Kane energy of 1 eV.", "Some polarisation reaches 1 per μm at 3.54 eV, and at 4.46 eV all of them do, a spread of 0.92 eV. The first polarisation lies at 38° from c and the last along b, 90° apart.", "Up to 11 eV, the mean ε₂, smoothed by 0.1 eV, has peaks of 2.1 at 7.7 eV and 2.5 at 9.2 eV."]}, "run_times": {"this_property": ["HSE06 single point with band energies (22 atoms, 36 k-points, bands at 3 k-points): 10 s on 16 vCPUs (AMD EPYC).", "r²SCAN single point with independent-particle optics (22 atoms, 80 k-points, 116 bands, k·p interpolation between the k-points): 37 s on 4 vCPUs (AMD EPYC).", "r²SCAN single point with independent-particle optics (22 atoms, 80 k-points, 1 k-point for the optics, 45 empty bands): 10 s on 16 vCPUs (Intel Xeon).", "Together these used 7.8 vCPU-minutes."]}}